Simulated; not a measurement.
{"formula": "YCuSn2", "space_group": "P4/nmm", "property": "Mössbauer parameters", "of": {"nucleus": "119Sn"}, "method": {"name": "r²SCAN", "program": "dft", "known_error": "In our tests its isomer shifts missed 27 measured ones by 0.12 mm/s on average, and its splittings were typically a quarter off, and too large for tin(II)."}, "notes": ["The parameters are for atoms at rest. Velocities are for the γ ray of 23.87 keV. The splitting has the sign of eQVzz, for the excited level's tabulated quadrupole moment Q of −132 mb (Stone, IAEA, INDC(NDS)-0833, 2021). A site's number counts its element's sites in the structure's order.", "The isomer shift is against CaSnO₃ or SnO₂, from the density at the nucleus by a straight line that is fitted to the measured shifts of 27 sites. How well it ranks similar crystals hasn't been tested.", "Spin–orbit coupling is left out, which can move the gradients at and beside Sn. In our tests it moved some heavy elements' by next to nothing, and Bi's in Bi₂Se₃ by over half.", "The remaining notes are on the crystal's structure and ground state.", "r²SCAN puts grey tin, the reference for Sn, about 0.1 eV per atom too far below white tin, the metal (against the real difference in Mehl et al., arXiv:2010.07168). So a metal's formation energy can be about 0.1 eV too high for each Sn atom, as our fit to measured intermetallics also finds, with a wide scatter. That changes its energy above the hull only where elemental Sn is a competing phase."], "structure": {"origin_choice": 2, "cell": {"a": 4.351, "c": 9.475}, "sites": [["Y", "2c", 0.25, 0.25, 0.236], ["Cu", "2a", 0.75, 0.25, 0], ["Sn", "2b", 0.75, 0.25, 0.5], ["Sn", "2c", 0.25, 0.25, 0.8413]], "relaxed_in": "r²SCAN", "starting_structure": "a calculated one from the Alexandria database"}, "values": {"sites": {"Sn1": {"isomer_shift_mm_per_s": 2.19, "quadrupole_splitting_mm_per_s": 1.26, "Vzz_1e21_V_per_m2": -15.2, "asymmetry": 0, "Vzz_axis": "along c"}, "Sn2": {"isomer_shift_mm_per_s": 1.94, "quadrupole_splitting_mm_per_s": -1.25, "Vzz_1e21_V_per_m2": 15.1, "asymmetry": 0, "Vzz_axis": "along c"}}, "mean_isomer_shift_mm_per_s": 2.07}, "ground_state": {"method": "r²SCAN", "program": "dft", "energy_above_hull_meV_per_atom": 32, "magnetic_order": "none"}, "notes_on_the_results": {"notes": ["By Löwdin's projections, Sn1's valence shell holds 1.45 s and 2.67 p electrons, of which the p orbital along the axis of Vzz holds 1.05 electrons, and the two across it 0.81 each on average; Sn2's valence shell holds 1.45 s and 3.16 p electrons, of which the p orbital along the axis of Vzz holds 0.94 electrons, and the two across it 1.11 each on average. These counts move charge from anions to cations, so they compare only between sites with like neighbours, and to about 0.03 electron. In our tests such counts followed large changes of a gradient, but not always those of about 10%. In a few test crystals an s electron was worth about +3.6 mm/s of shift, and a p electron −0.4."]}, "run_times": {"this_property": ["r²SCAN single point with electric field gradients (8 atoms, 2,250 k-points): 13 s on 16 vCPUs (AMD EPYC).", "r²SCAN single point with electric field gradients (8 atoms, 1,024 k-points): 23 s on 4 vCPUs (AMD EPYC).", "r²SCAN single point (8 atoms, 486 k-points): 24 s on 4 vCPUs (AMD EPYC).", "Together these used 6.6 vCPU-minutes."]}}